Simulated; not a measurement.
{"formula": "MnAl2TiO6", "space_group": "R3", "property": "electronic permittivity and Born charges", "method": {"name": "HSE06 perturbation theory, with the ions held, on the structure from r²SCAN+U (U = 1.7 eV on Mn and 1.4 eV on Ti), in its magnetic order", "program": "dft", "known_error": "In our tests of HSE06 on 15 magnetic insulators, beside four in which it gave no value or didn't finish, the electronic permittivity was typically 6% from the measured one, and no crystal's mean error was much over 10%, except in two compounds of Eu, whose values were 20 and 51% too high."}, "notes": ["The indices and the reflectance, at normal incidence, hold well below the gap and above the vibrations, and the polarisability is by Clausius and Mossotti's relation. A single permittivity is a mean over directions, and the single index and the reflectance follow from the mean electronic permittivity. The principal indices are listed lowest first, and the birefringence is their spread.", "Tensors have x along a and y in the plane of a and b, and a Born tensor is that of the atom at its site's listed position, with a row for each direction of the field. An element's sites are numbered in the structure's order.", "The structure's stability wasn't tested in HSE06.", "The remaining notes are on the crystal's structure and ground state.", "In our tests on oxides of divalent Mn or Ni, the gap in r²SCAN with a U was mostly too narrow, by up to 1.8 eV.", "r²SCAN+U can choose the wrong magnetic order, or give one to a crystal that really has none."], "structure": {"cell": {"a": 4.983, "c": 13.307}, "sites": [["Mn", "3a", 0, 0, 0], ["Al", "3a", 0, 0, 0.2199], ["Al", "3a", 0, 0, 0.7206], ["Ti", "3a", 0, 0, 0.514], ["O", "9b", 0.0294, 0.3421, 0.7936], ["O", "9b", 0.0717, 0.718, 0.2882]], "relaxed_in": "r²SCAN+U (U = 1.7 eV on Mn and 1.4 eV on Ti)", "starting_structure": "a calculated one from the Alexandria database"}, "values": {"electronic_permittivity": 4.2, "refractive_index": 2.05, "principal_refractive_indices": [2.012, 2.067, 2.067], "birefringence": 0.055, "reflectance_below_the_gap": 0.118, "electronic_polarisability_Å3_per_formula_unit": 11.8, "electronic_permittivity_tensor": [[4.27, 0, 0], [0, 4.27, 0], [0, 0, 4.05]], "born_charges_e": [{"site": "Mn", "mean": 2.48, "tensor": [[2.52, 0.24, 0], [-0.24, 2.52, 0], [0, 0, 2.4]]}, {"site": "Al1", "mean": 3.02, "tensor": [[3.37, 0.16, 0], [-0.16, 3.37, 0], [0, 0, 2.34]]}, {"site": "Al2", "mean": 3.22, "tensor": [[2.97, -0.42, 0], [0.42, 2.97, 0], [0, 0, 3.71]]}, {"site": "Ti", "mean": 4.86, "tensor": [[5.12, -0.25, 0], [0.25, 5.12, 0], [0, 0, 4.33]]}, {"site": "O1", "mean": -2.34, "tensor": [[-2.98, -0.03, 0.65], [-0.1, -1.96, -0.19], [0.8, -0.22, -2.07]]}, {"site": "O2", "mean": -2.19, "tensor": [[-2.53, 0.19, 0.36], [0.08, -1.85, 0.23], [0.28, 0.31, -2.19]]}]}, "ground_state": {"method": "r²SCAN+U", "program": "dft", "energy_above_hull_meV_per_atom": 60, "magnetic_order": "antiferromagnetic"}, "run_times": {"this_property": ["HSE06 single point (20 atoms, 32 k-points, spin-polarised): 30 s on 16 vCPUs (Intel Xeon).", "HSE06 DFPT permittivity and Born charges with their ground state (20 atoms, 32 k-points, further k-points of its own for the field's response, spin-polarised): 2.4 min on 32 vCPUs (Intel Xeon).", "Together these used 85 vCPU-minutes."]}}